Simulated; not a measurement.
{"formula": "Ti4AlC2As", "space_group": "P-6m2", "property": "relaxed structure and formation energy", "method": {"name": "r²SCAN", "program": "dft", "known_error": "On alloys and other crystals with few anions or none in our tests, it missed measured formation enthalpies by 0.05 eV per atom and volumes by 1.5% on average. Its competing phases and elements may have used any of our builds. Put on one zero, their energies agreed within 0.13 meV per atom in nine of ten, but about one magnetic run in fifty ended in another state."}, "notes": ["A learned potential took the relaxation's first steps, and DFT finished it. No distortion of lower symmetry was looked for, except any that an order of spins or orbitals brings, so the crystal may be unstable against one.", "The hull is built from a list of measured and predicted phases of these elements, in the same method. Most of those were relaxed by a learned potential and then loosely by DFT, which in a few left the potential's cell as it was.", "In our tests the cohesive energies of 22 transition metals missed by 0.4 eV per atom on average, and a compound carries its elements' errors in proportion.", "The states at the Fermi level are averaged over about 0.1 eV.", "A label such as Ti1 counts that element's sites, in the structure's order.", "Our list of phases has no other structure of this formula, so none was compared."], "structure": {"cell": {"a": 3.12, "c": 12.904}, "sites": [["Ti", "2g", 0, 0, 0.3516], ["Ti", "2h", "1/3", "2/3", 0.1752], ["Al", "1a", 0, 0, 0], ["C", "2i", "2/3", "1/3", 0.2627], ["As", "1d", "1/3", "2/3", 0.5]], "relaxed_in": "r²SCAN", "before_relaxation": {"source": "a calculated one from the Open Quantum Materials Database", "space_group": "P-6m2", "cell": {"a": 3.121, "c": 12.972}, "sites": [["Ti", "2g", 0, 0, 0.3497], ["Ti", "2h", "1/3", "2/3", 0.1735], ["Al", "1a", 0, 0, 0], ["C", "2i", "2/3", "1/3", 0.2607], ["As", "1d", "1/3", "2/3", 0.5]]}}, "values": {"formation_energy_eV_per_atom": -0.884, "energy_above_hull_meV_per_atom": 49, "cohesive_energy_eV_per_atom": 5.94, "band_gap_eV": 0.0, "states_at_fermi_level_per_eV_per_atom": 0.55, "unenhanced_sommerfeld_coefficient_mJ_per_K2_per_mol_of_atoms": 1.29, "density_g_per_cm3": 4.85, "volume_Å3_per_atom": 13.59, "magnetic_order": "none", "dimensions_of_bonding": 3, "is_polar": false, "nearest_neighbours_Å": {"Ti–C": 2.13, "Ti–As": 2.63, "Ti–Al": 2.89}, "neighbours": {"Ti1": "3 C at 2.14 Å, 3 As at 2.63 Å and 9 Ti (3 at 2.90 and 6 at 3.12 Å) [TiC₃As₃ octahedron, angles 73 to 96°]", "Ti2": "3 C at 2.13 Å, 3 Al at 2.89 Å and 9 Ti (3 at 2.90 and 6 at 3.12 Å)", "Al": "6 Ti at 2.89 Å and 6 Al at 3.12 Å [anticuboctahedron]", "C": "6 Ti (3 at 2.13 and 3 at 2.14 Å)", "As": "6 Ti at 2.63 Å and 6 As at 3.12 Å"}, "lowest_mixture_of_other_formulas": [{"formula": "Ti6C4As", "space_group": "Cmcm", "share_of_atoms": 0.611, "formation_energy_eV_per_atom": -1.027, "structure_is_from": "Alexandria"}, {"formula": "TiAl3", "space_group": "I4/mmm", "share_of_atoms": 0.167, "formation_energy_eV_per_atom": -0.44}, {"formula": "Ti3CAs", "space_group": "Cmcm", "share_of_atoms": 0.139, "formation_energy_eV_per_atom": -1.031, "structure_is_from": "Alexandria"}, {"formula": "TiAs", "space_group": "P6_3/mmc", "share_of_atoms": 0.083, "formation_energy_eV_per_atom": -1.06, "structure_is_from": "the Materials Project"}], "energy_above_that_mixture_meV_per_atom": 49}, "notes_on_the_results": {"notes": ["Through its 3 C and 3 As, Ti1 shares a face with 1 Ti, edges with 9 Ti, and corners with 9 Ti (Ti–C/As–Ti 140 to 180°). Through its 3 C, Ti2 shares edges with 3 Ti, and corners with 9 Ti (Ti–C–Ti 94 to 180°). That count leaves out Al.", "The formation energy is relative to ω-Ti (lower in r²SCAN than its usual form), fcc Al, graphite and black As (not its usual form).", "No lower state came from starting with parallel or opposed spins."]}, "run_times": {"relaxation_and_ground_state": ["The learned potential PET-MAD, first guess at the structure, which DFT may not use (8 atoms): 14 s on 4 vCPUs (Intel Xeon).", "r²SCAN single point, 10 runs (8 atoms): from 8 s (363 k-points, light settings) to 17 s (363 k-points, spin-polarised, light settings) on 4 vCPUs (Intel Xeon), summing to 2.2 min.", "r²SCAN single point, 2 runs (16 atoms, 216 k-points, spin-polarised, light settings): 7 to 25 s each on 16 vCPUs.", "r²SCAN relaxation (8 atoms, 432 k-points, 6 steps): 24 s on 4 vCPUs (Intel Xeon).", "r²SCAN single point with band energies (8 atoms, 507 k-points, bands at 164 k-points): 24 s on 4 vCPUs (Intel Xeon).", "Together these used 21 vCPU-minutes."]}}